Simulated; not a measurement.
{"material": "amorphous Ga₁₄Se₆₄Te₂₂", "family": "infrared chalcogenide glasses", "design": {"base": "Se", "second": "Ga", "second_percent": 14, "third": "Te", "third_percent": 22, "fourth": null, "fourth_percent": 0}, "nominal_atomic_percent": {"Ga": 14.0, "Se": 64.0, "Te": 22.0}, "method": "One cell of this glass, which learned potentials quenched from the melt and DFT then relaxed. One cell's values scatter about the glass's. The melts were cooled under a load, which was chosen to bring six trial glasses near their measured densities. So fast a quench leaves more disorder than a real glass has, and the composition may really crystallise or unmix. VASP then calculated the cells in r²SCAN+rVV10 at one k-point, without spin. A cell counts as relaxed if no force is over 0.15 eV/Å. A learned potential proposes how the ions follow a strain or a field, and directions in which it slides are pinned. That can leave one cell's modulus a fifth too high. The moduli are Voigt's averages, an upper bound. Neighbours are counted within 0.4 Å of the sum of their covalent radii but not across four-membered rings, and their means are over the atoms. The mean bond length averages each kind of bond's median. The formation energy is from the elements' crystals and molecules, whose runs had their own cutoff and k-meshes, with no correction. The electrons' responses are plain r²SCAN's. The spectrum is of independent electrons on a finer mesh, with the empty bands raised by HSE06's shift. Tauc's line is fitted where α is 100,000 to 400,000 per cm. The index is at 1550 nm, from that spectrum alone. The index leaves out the defects' absorption, below the Tauc gap or under 0.25 eV in r²SCAN. A nearly gapless cell's index can be a fifth from the others'.", "check_against_measurements": {"summary": "Against measurements on chalcogenide films and glasses, this method's mean error, and its root-mean-square error in a change, were: density 3% low and 4% (32 cases, and 1 with no value); Young's modulus 14% low and 20% (32 cases); index 7% high and 11% (18 cases); dielectric constant κ 4% high and 24% (8 cases, and 2 with no value); Tauc gap 22% low and 29% (27 cases). Over amorphous materials of all sorts, they were 1% high and 2% for 50 bond lengths, and 1% high and 13% for 53 coordination numbers. Between like materials the Tauc gap did no better than predicting no change. There were too few cases to judge dielectric constant κ. No formation energy or thermal conductivity was compared.", "properties": {"density": {"bar": "met", "least_change_taken_as_resolved": "10%"}, "Young's modulus": {"bar": "missed, with an error in a change of 20%, against a bar of 13% and 44% for predicting no change", "least_change_taken_as_resolved": "22%"}, "refractive index": {"bar": "missed, with an error in a change of 11%, against a bar of 3.5% and 22% for predicting no change", "least_change_taken_as_resolved": "13%"}, "mean bond length": {"bar": "missed, with an error in a change of 2.7% among films, against a bar of 2% and 22% for predicting no change", "least_change_taken_as_resolved": "4%"}, "mean coordination number": {"bar": "missed, with an error in a change of 13% (15% among films), against a bar of 10% and 69% for predicting no change", "least_change_taken_as_resolved": "17%"}}, "failed": {"Tauc gap, between like materials": "an error in a change of 29%, against a bar of 9% and 24% for predicting no change"}}, "atoms_in_the_cell": {"Ga": 14, "Se": 64, "Te": 22}, "density_g_per_cm3": 4.763, "mean_coordination": 2.44, "mean_bond_length_angstrom": 2.476, "formation_energy_ev_per_atom": -0.145, "failures": ["It gave no elastic constants. The learned potential, which proposes the ions' moves, kept sliding into other minima."], "structure_from_the_learned_potential": {"cubic_cell_side_angstrom": 14.465, "positions_angstrom": {"Ga": [[7.784, 1.019, 0.241], [3.02, 10.924, 11.082], [12.846, 13.54, 13.329], [5.12, 0.556, 6.064], [6.695, 12.326, 1.407], [14.439, 0.364, 2.211], [1.766, 12.877, 13.886], [8.967, 13.101, 13.144], [2.542, 1.401, 0.636], [13.244, 2.493, 14.074], [3.4, 14.04, 9.154], [5.35, 3.783, 6.366], [4.553, 13.901, 12.805], [6.406, 11.974, 10.406]], "Se": [[5.832, 12.132, 3.668], [4.209, 13.118, 7.099], [1.619, 9.777, 1.251], [6.669, 1.96, 7.201], [5.558, 14.364, 0.487], [6.097, 6.369, 14.247], [11.519, 7.542, 11.965], [13.512, 1.053, 12.233], [8.273, 3.235, 1.045], [1.574, 9.036, 11.715], [0.824, 12.742, 4.816], [4.057, 8.165, 5.668], [5.438, 14.211, 10.611], [8.529, 10.138, 6.464], [3.01, 3.666, 12.14], [8.876, 13.435, 1.183], [2.775, 1.923, 9.14], [8.484, 7.186, 2.15], [13.373, 7.154, 1.278], [9.902, 4.366, 10.146], [0.053, 5.165, 4.497], [0.482, 2.589, 1.341], [11.586, 3.883, 7.082], [9.955, 0.868, 4.413], [6.063, 14.463, 3.897], [6.278, 2.923, 10.155], [7.365, 11.417, 12.547], [8.348, 0.818, 12.412], [6.559, 5.035, 9.158], [1.698, 12.669, 10.144], [6.549, 5.015, 4.623], [3.468, 10.453, 2.653], [14.312, 11.697, 13.365], [3.8, 11.649, 13.33], [11.38, 1.763, 1.006], [4.924, 10.21, 9.82], [10.447, 7.945, 3.136], [14.213, 0.433, 4.576], [11.036, 12.278, 12.435], [3.603, 2.373, 5.213], [12.324, 14.051, 1.256], [4.545, 5.351, 7.989], [8.751, 4.232, 4.777], [6.676, 10.08, 0.641], [2.068, 13.694, 1.736], [10.11, 6.719, 5.592], [13.312, 11.581, 7.259], [13.127, 2.711, 8.433], [11.482, 14.132, 9.704], [8.566, 4.373, 13.412], [12.756, 0.456, 7.903], [2.978, 4.619, 1.517], [2.805, 5.949, 11.404], [8.071, 2.117, 3.794], [12.552, 4.595, 13.162], [4.351, 2.669, 1.5], [2.388, 0.588, 12.814], [13.591, 8.576, 9.571], [8.319, 12.165, 8.903], [1.172, 12.493, 7.097], [3.317, 6.274, 4.555], [0.685, 6.287, 0.087], [0.694, 5.558, 10.378], [2.794, 9.976, 4.832]], "Te": [[9.625, 9.361, 11.948], [7.859, 7.723, 6.029], [2.524, 8.142, 13.946], [5.617, 8.009, 12.282], [9.026, 0.136, 9.041], [10.743, 9.787, 1.064], [10.583, 3.145, 12.324], [13.984, 7.558, 3.748], [0.904, 5.672, 7.843], [5.483, 3.403, 12.562], [8.974, 11.268, 4.169], [6.701, 8.862, 2.935], [0.515, 8.422, 7.404], [9.031, 13.704, 6.135], [4.534, 6.577, 2.02], [1.648, 2.101, 6.919], [12.903, 10.795, 2.355], [7.847, 7.566, 10.815], [12.524, 10.991, 9.531], [12.424, 3.69, 4.667], [11.616, 12.032, 4.508], [11.567, 6.376, 9.707]]}}, "structure_relaxed_by_dft": {"cubic_cell_side_angstrom": 14.551, "positions_angstrom": {"Ga": [[7.805, 1.028, 0.302], [2.832, 11.111, 11.291], [12.908, 13.719, 13.423], [5.104, 0.533, 6.258], [6.746, 12.365, 1.429], [14.477, 0.456, 2.308], [1.723, 12.977, 14.151], [8.954, 13.267, 13.242], [2.504, 1.439, 0.744], [13.254, 2.55, 14.213], [3.271, 14.198, 9.31], [5.354, 3.788, 6.508], [4.506, 13.986, 13.001], [6.387, 12.258, 10.6]], "Se": [[5.915, 12.1, 3.761], [4.081, 13.225, 7.284], [1.677, 9.742, 1.4], [6.624, 1.963, 7.444], [5.572, 14.442, 0.585], [5.853, 6.26, 13.311], [11.501, 7.693, 12.024], [13.536, 1.158, 12.327], [8.368, 3.227, 1.144], [1.585, 9.114, 11.87], [0.783, 12.885, 4.844], [4.338, 8.307, 5.717], [5.34, 14.435, 10.794], [8.924, 10.121, 6.413], [3.096, 3.701, 12.43], [8.913, 13.498, 1.196], [2.714, 1.999, 9.324], [8.542, 7.056, 2.253], [13.711, 7.008, 1.196], [9.814, 4.639, 10.359], [0.146, 4.8, 4.446], [0.439, 2.655, 1.379], [11.702, 3.867, 7.202], [10.057, 0.781, 4.472], [6.188, 14.457, 4.129], [6.43, 3.18, 10.279], [7.342, 11.572, 12.674], [8.315, 0.913, 12.534], [6.586, 5.195, 9.17], [1.549, 12.839, 10.301], [6.613, 4.987, 4.785], [3.754, 10.755, 2.889], [14.343, 11.839, 13.553], [3.746, 11.743, 13.513], [11.422, 1.763, 1.086], [4.774, 10.579, 9.864], [10.519, 7.561, 3.336], [14.119, 0.44, 4.669], [11.054, 12.531, 12.469], [3.619, 2.353, 5.36], [12.417, 14.178, 1.267], [4.491, 5.379, 8.097], [8.783, 4.077, 4.893], [6.694, 10.086, 0.643], [2.033, 13.827, 1.898], [10.196, 6.666, 5.557], [13.164, 11.634, 7.223], [13.204, 2.654, 8.568], [11.44, 14.208, 9.819], [8.662, 4.388, 13.631], [12.801, 0.404, 8.046], [3.01, 4.651, 1.774], [2.702, 5.847, 11.522], [8.074, 1.98, 3.892], [12.551, 4.673, 13.291], [4.327, 2.665, 1.644], [2.334, 0.57, 13.027], [13.834, 8.612, 9.601], [8.228, 12.185, 9.037], [0.935, 12.543, 7.133], [3.72, 6.472, 4.41], [0.818, 6.334, 14.262], [0.761, 5.437, 10.226], [2.977, 10.115, 4.983]], "Te": [[9.725, 9.604, 11.818], [7.983, 7.759, 6.093], [2.609, 8.304, 14.163], [5.47, 8.34, 11.342], [9.018, 0.032, 8.932], [10.65, 9.787, 0.433], [10.659, 3.201, 12.36], [14.519, 7.197, 3.628], [1.028, 5.679, 7.692], [5.679, 3.798, 12.802], [9.196, 11.158, 4.058], [6.765, 8.852, 2.924], [0.804, 8.51, 7.535], [9.308, 13.581, 6.096], [4.739, 6.52, 1.926], [1.633, 2.245, 7.078], [12.798, 10.295, 1.927], [7.932, 8.263, 10.169], [12.573, 10.945, 9.514], [12.455, 3.588, 4.775], [11.895, 11.797, 4.067], [11.671, 6.39, 9.839]]}}, "run_times": ["melt and quench on a learned NEP in LAMMPS, and an anneal on PET-MAD-S 1.6, 6 runs (100 atoms): 1,071 to 1,172 s each on 4 vCPUs (AMD EPYC).", "r²SCAN+rVV10 relaxation in VASP, 6 runs (100 atoms): 944 to 2,631 s each on 16 vCPUs (AMD EPYC, Intel Xeon).", "r²SCAN response to a field in VASP (100 atoms): 3,445 s on 16 vCPUs (AMD EPYC).", "r²SCAN+rVV10 force constants in VASP (100 atoms): 452 s on 16 vCPUs (Intel Xeon).", "r²SCAN+rVV10 elastic constants in VASP, 5 runs (100 atoms): 800 to 1,304 s each on 16 vCPUs (AMD EPYC, Intel Xeon).", "HSE06 levels in VASP, 4 runs (100 atoms): 165 to 1,390 s each on 16 vCPUs (AMD EPYC, Intel Xeon).", "r²SCAN optical spectrum in VASP, 4 runs (100 atoms): 377 to 815 s each on 16 vCPUs (AMD EPYC, Intel Xeon).", "r²SCAN response to a field in VASP, with no result, 3 runs: 67 to 175 s each on 16 vCPUs (AMD EPYC, Intel Xeon).", "r²SCAN+rVV10 elastic constants in VASP, with no result: 463 s on 16 vCPUs (AMD EPYC)."]}